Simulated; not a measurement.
{"property": "core-level binding energies and their shifts (XPS)", "surface": "hydroxylated monoclinic HfO₂(-111), with 2.3 terminal OH, 2.3 bridging OH and 2.3 H₂O per nm²", "species": "O (oxygen atom), adsorbed whole. It is bonded to 2 Hf and 1 O of the surface.", "structure_from": "r²SCAN+rVV10 in our DFT code relaxed it, after a search with a learned potential. It's the lowest structure found in which the adsorbate stays whole, and its reactions, which may lead lower, weren't searched for. In that functional it lies at -2.50 eV from the clean slab and the free adsorbate.", "series": ["Core levels after adsorption of single atoms on hydroxylated monoclinic HfO₂(-111), with 2.3 terminal OH, 2.3 bridging OH and 2.3 H₂O per nm², changing the element", "Core levels after adsorption of OHx on hydroxylated monoclinic HfO₂(-111), with 2.3 terminal OH, 2.3 bridging OH and 2.3 H₂O per nm², changing the number of H", "Core levels after adsorption of O on monoclinic HfO₂(-111), changing how the surface is ended"], "slab": "The slab was cut from the bulk crystal, with 3 trilayers, of which the lowest is held. Water was partly split on it, at places that were sought with the learned potential PET-MAD and ranked in r²SCAN+rVV10. Its back has the same ending, which is held too. Here its cell has 24 H, 85 O and 36 Hf in all, on 1.31 nm², which makes 0.76 of the added species per nm².", "definition": "A binding energy is the energy that takes one electron out of that atom's core shell, with the other electrons relaxed and the nuclei held, as in the main line of an X-ray photoelectron spectrum (XPS). It counts from the clean face's vacuum level, with the substrate's own lines held where they are on the clean face, as spectra are aligned in practice. A measured spectrum counts from the sample's Fermi level, and so lies several eV lower, so it's the distances between the lines here, the substrate's included, that compare with one. A shift is this line less the other, so that a positive one is a higher binding energy. Its initial-state part is the change in the depth of the shell's Kohn–Sham level without a hole, and its final-state part is the rest, which is negative where the hole is better screened. Satellites, multiplets and vibrations are left out.", "method": "Plane-wave PAW DFT in VASP 6.6.1, in r²SCAN, HSE06 and PBEsol, all on that one structure, with a cutoff of 450 eV, real-space projectors, Gaussian smearing of 0.05 eV, the Γ point, and the Coulomb kernel cut off across the vacuum. The PAW files are H, O and Hf_sv_GW. Each energy is the difference of two self-consistent total energies, with and without the hole (ΔSCF). The hole is spherical and has no spin, and the rest of the core is frozen. The runs have no spin. The electron leaves the slab. Our own classical correction turns the thin slab, with a hole in every cell, into a thick solid with one hole. It treats the hole as a charge in a layered dielectric (after Komsa and Pasquarello, Phys. Rev. Lett. 110, 095505, 2013), whose permittivity is the slab's own answer to a field in r²SCAN. With a hole the bands' fillings are held, with few or no empty bands, so VASP's warnings of too few bands and of their order are expected. The energy is minimised until a step gains under 3 meV, or for at most 16 steps (twice, if those still gain over 30), in PBEsol from the ground state's orbitals, and then in each other functional from the last one's. That aims at the state which grows out of the ground state, though where the hole pulls an empty level down, electrons can drift into it. Charges are Bader's, from critic2, and count the hole's own. They're only a rough guide to a shift, since a hole makes its atom's basin swell, and the border between two atoms of one element moves easily. So a species' gain of Bader electrons overstates what the hole draws from the slab, most of all where its atom is bonded to the surface. A bond here is a distance within about 0.4 Å of the sum of two covalent radii.", "scale": "The calculation gives only differences, so each functional is made to match one measured line of each element, which no shift depends on: O 1s at 539.9 eV in H2O gas (as given by Ozaki et al., 2016); Hf 4f7/2 at 14.2 eV from the Fermi level in hafnium (as given by the X-Ray Data Booklet), with HSE06 made to match r²SCAN on HfCl4 gas instead. ", "known_errors": "Our lab check was on OH, water and small molecules on oxides, half of them on TiO₂. r²SCAN missed 14 measured shifts between two lines of one element in one sample by 0.30 eV on average, or 11% of their mean size (HSE06 by 0.31 eV and PBEsol by 0.29 eV), and by 1.1 at most, and had the right sign in 14 of the 14 of 0.2 eV or more. It missed 4 distances between lines of unlike elements by 0.34 eV on average, or 0.16% (HSE06 by 0.26 eV and PBEsol by 0.53 eV), and by 0.5 at most. That met our own marks. It had no case like this one, with such a species on this sort of substrate, so these values' errors may be larger. A transition metal's own line in a compound is less sure: r²SCAN missed 6 measured shifts of Ti, Cr, Fe and Co between gases by 0.45 eV on average, or 18% (HSE06 by 0.30 eV). The scale of Hf is set in a metallic crystal, and carries over to other materials less well. On such scales r²SCAN's binding energies of gases were off from measurements by -0.1 to +0.1 eV for Sn, -1.2 to -0.3 eV for Ti, -1.1 to -0.3 eV for Cr, +0.3 to +0.4 eV for Fe and +0.2 to +0.9 eV for Co (at most 0.3%), and no other element was tested. A distance between such a line and another element's has that error too, and shifts between like compounds should be surer. On the molecules by which we chose the PAW files, r²SCAN's shifts differed on average from those of all-electron PySCF, whose whole core relaxes, by 0.03 eV for O (2%; 8 molecules; 0.05 eV in the final-state part alone) and 0.04 eV for Hf (2%; 3 molecules; 0.25 eV in the final-state part alone). In tests on a few insulators and semiconductors, a line moved by 0.03 eV on average and 0.16 at most with the holes twice as far apart, at the same coverage (21 holes, in PBEsol); by 0.03 eV on average and 0.10 at most with a thicker slab (9 holes, in PBEsol); by 0.01 eV on average and 0.08 at most with a finer k-mesh (15 holes, in PBEsol); by 0.03 eV on average and 0.13 at most with a cutoff of 600 eV and exact projectors (9 holes, in r²SCAN). Between our thin slabs of one compound, the distance of the substrate's own lines from each other varies by up to about 0.4 eV (0.7 in SrTiO₃). No shift of a surface species from a free molecule was checked against measurements, and such a one also has the error of the face's vacuum level. The lines are for this coverage, and include the field of the species in the other cells. In three PBEsol tests outside metals, a quarter of the coverage moved a line by 0.14 to 0.37 eV, or 14 to 27% of the species' change to the vacuum level. A line also depends on its structure: bonds 0.02 Å shorter moved one molecule's Hf 4f by 0.22 eV.", "substrate": {"about": "Its own lines are of a hole on one atom near the clean slab's middle, which is only 5 Å under its outermost atoms, moved by their initial-state shifts to the mean of that element's atoms there.", "binding_energy_eV": {"Hf 4f7/2": {"r²SCAN": 20.85, "HSE06": 20.83, "PBEsol": 20.5}, "O 1s": {"r²SCAN": 534.74, "HSE06": 534.72, "PBEsol": 534.89}}, "standard_deviation_of_those_atoms'_levels_in_r²SCAN_eV": {"Hf": 0.04, "O": 0.27}, "electronic_permittivity_in_the_slab's_middle_in_r²SCAN": 4.5, "change_of_the_vacuum_level_from_the_clean_face's_in_r²SCAN_eV": 0.04}, "lines": [{"line": "O 1s", "atom": "O1", "which_is": "O, bonded to O and 2 Hf of the surface", "atoms_like_it_with_itself": 1, "bond_lengths_ang": {"surface O": [1.48], "surface Hf": [2.12, 2.42]}, "height_over_the_clean_face's_outermost_heavy_atom_ang": -0.7, "doubt": "Its energy was slow to settle, probably as electrons drifted into a level that the hole pulls down. So every functional's value may include some or all of that transfer, and a measured line may be split, or lie higher. ", "binding_energy_eV": {"r²SCAN": 537.04, "HSE06": 537.18, "PBEsol": 537.1}, "shifts": [{"from": "the substrate's own line", "eV": {"r²SCAN": 2.3, "HSE06": 2.46, "PBEsol": 2.21}, "initial-state_part_in_r²SCAN_eV": 2.07, "final-state_part_in_r²SCAN_eV": 0.23}, {"from": "free H2O's O bonded to 2 H", "eV": {"r²SCAN": -2.86, "HSE06": -2.72, "PBEsol": -2.8}, "initial-state_part_in_r²SCAN_eV": 1.21, "final-state_part_in_r²SCAN_eV": -4.07}], "in_r²SCAN": {"bader_charge_without_and_with_the_hole_e": [-0.62, -0.35], "species'_gain_of_bader_electrons_with_the_hole": 0.73, "correction_for_the_hole's_images_already_included_eV": 2.36}}, {"line": "Hf 4f7/2", "atom": "Hf2", "which_is": "surface Hf bonded to 7 O, and to O of the species", "atoms_like_it_with_itself": 1, "bond_lengths_ang": {"O": "2.05 to 2.31", "species O": [2.42]}, "height_over_the_clean_face's_outermost_heavy_atom_ang": -2.3, "binding_energy_eV": {"r²SCAN": 21.14, "HSE06": 21.14, "PBEsol": 20.76}, "shifts": [{"from": "the substrate's own line", "eV": {"r²SCAN": 0.28, "HSE06": 0.31, "PBEsol": 0.26}, "initial-state_part_in_r²SCAN_eV": 0.18, "final-state_part_in_r²SCAN_eV": 0.1}], "in_r²SCAN": {"bader_charge_without_and_with_the_hole_e": [2.65, 2.79], "correction_for_the_hole's_images_already_included_eV": 2.3}}, {"line": "O 1s", "atom": "O3", "which_is": "surface O bonded to 3 Hf, and to O of the species", "atoms_like_it_with_itself": 1, "bond_lengths_ang": {"Hf": [2.23, 2.25, 2.28], "species O": [1.48]}, "height_over_the_clean_face's_outermost_heavy_atom_ang": -1.7, "doubt": "Its energy was slow to settle, probably as electrons drifted into a level that the hole pulls down. So every functional's value may include some or all of that transfer, and a measured line may be split, or lie higher. ", "binding_energy_eV": {"r²SCAN": 537.25, "HSE06": 537.26, "PBEsol": 537.37}, "shifts": [{"from": "the substrate's own line", "eV": {"r²SCAN": 2.51, "HSE06": 2.54, "PBEsol": 2.48}, "initial-state_part_in_r²SCAN_eV": 2.18, "final-state_part_in_r²SCAN_eV": 0.33}], "in_r²SCAN": {"bader_charge_without_and_with_the_hole_e": [-0.79, -0.46], "correction_for_the_hole's_images_already_included_eV": 2.34}}, {"line": "Hf 4f7/2", "atom": "Hf4", "which_is": "surface Hf bonded to 6 O, and to O of the species", "atoms_like_it_with_itself": 1, "bond_lengths_ang": {"O": [2.01, 2.04, 2.12, 2.16, 2.18, 2.28], "species O": [2.12]}, "height_over_the_clean_face's_outermost_heavy_atom_ang": -2.0, "binding_energy_eV": {"r²SCAN": 20.91, "HSE06": 20.91, "PBEsol": 20.56}, "shifts": [{"from": "the substrate's own line", "eV": {"r²SCAN": 0.06, "HSE06": 0.08, "PBEsol": 0.06}, "initial-state_part_in_r²SCAN_eV": -0.12, "final-state_part_in_r²SCAN_eV": 0.18}], "in_r²SCAN": {"bader_charge_without_and_with_the_hole_e": [2.64, 2.79], "correction_for_the_hole's_images_already_included_eV": 2.3}}], "agreement_of_the_functionals": {"shifts_whose_sign_they_agree_on": 4, "shifts_whose_sign_they_disagree_on": 0, "other_shifts_within_0.1_eV_of_zero_in_one_or_more": 1, "their_mean_span": "0.10 eV, or 7% of the shifts' mean size"}, "clean_face's_top_atoms'_binding_energies_in_r²SCAN_eV": ["O bonded to 2 H and Hf, 0.0 Å deep: 537.98", "Hf bonded to 6 O, 2.1 Å deep: 21.13", "O bonded to H and Hf, 0.3 Å deep: 535.97", "O bonded to H and 2 Hf, 1.0 Å deep: 536.33", "Hf bonded to 7 O, 2.6 Å deep: 21.05", "O bonded to 3 Hf, 1.7 Å deep: 534.41", "O bonded to 4 Hf, 3.0 Å deep: 535.10", "O bonded to 3 Hf, 2.3 Å deep: 534.28"], "structure": {"about": "In Å, with z along the outward normal. The atoms with lines are numbered, and the rest of the species and the slab's nearest atoms follow.", "cell_ang": [[11.87, 0.0, 0.0], [-4.945, 11.033, 0.0], [0.0, 0.0, 22.0]], "atoms": ["O1 0.00 0.00 0.00", "Hf2 -1.74 -0.62 -1.56", "O3 0.37 -1.05 -0.98", "Hf4 1.31 1.00 -1.33", "O 2.58 2.53 -1.54", "O 2.30 0.01 -2.80", "O -3.70 -1.19 -1.61", "O -2.79 1.21 -1.49", "O -2.21 -1.26 0.40", "H -1.47 -1.14 1.00", "O -0.46 0.94 -2.50", "O -1.22 -2.61 -2.23", "O 0.20 2.79 -0.84", "O 2.97 0.06 -0.28", "Hf 0.81 -3.20 -1.49", "O -2.06 -0.66 -3.84", "H 1.78 -2.21 0.86", "H 3.49 0.71 0.22", "O 1.45 -3.11 0.71", "O 2.80 -2.50 -1.56", "H -3.47 -0.19 0.75", "H -2.83 -2.89 0.15", "Hf -4.85 0.61 -1.48", "Hf 1.44 4.35 -1.49", "Hf 4.02 -0.91 -1.93", "Hf -1.54 2.77 -1.92", "O 0.83 -3.37 -3.51", "Hf -0.91 -2.50 -4.39"]}, "run_times": ["the ground state of a slab in VASP, in PBEsol and then r²SCAN and then HSE06, with its answer to a field (145 atoms): 2,512 s on 16 vCPUs (AMD EPYC).", "a core hole of a slab in VASP, in PBEsol and then r²SCAN and then HSE06, 4 runs (145 atoms): 2,054 to 2,654 s each on 16 vCPUs (AMD EPYC, Intel Xeon)."]}